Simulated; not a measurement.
{"material": "amorphous SiO₂/largely crystalline HfO₂ with an oxide layer of 50% Ce and 50% In", "family": "dipole layers between amorphous silica and largely crystalline hafnia", "design": {"dopant": "Ce", "codopant": "In", "share": 50}, "added_cations_1e14_per_cm2": {"Ce": 3.63, "In": 3.63}, "method": "Learned potentials made this structure. NEP89 quenched the two films, and PET-MAD relaxed them, and then, with every mass set to 25 u, melted the middle of the stack at 5000 K, held it at 3200 K for 4.5 ps, cooled it to 1400 K in 9 ps and then to 100 K, and relaxed it. r²SCAN at 500 eV (PAW, Γ point, dipole correction) then relaxed it for up to 12 steps, towards 0.12 eV/Å. Atoms tagged 0 stayed where the potentials put them, and those tagged 2 moved as one body. The undoped stacks' and crystalline oxides' values were calculated beforehand in the DFT code, with the same PAW files. A threshold shift is the vacuum step of a blank, which is the same stack with a layer of HfO₂, less this stack's.", "check_against_measurements": "This method missed its check: for six elements, differences between mean shifts were 0.32 V off, where 0.25 was allowed and predicting no change gives 0.44. That supports a large change's direction, and not its size. The other quantities are unchecked. No measured shift was compared for Ce. No measured shift was compared for In.", "limits": "There is no silicon channel, gate metal or fixed charge, and the layer was put at the interface by hand. The potentials have no explicit long-range electrostatics. PET-MAD's energies favour large dipoles more than r²SCAN's do, so it probably exaggerates differences between layers. The slab's free faces can set its gap. The melt's height is fixed by an assumed volume for each oxide, which the added thickness mostly repeats.", "note": "This is one small glass. Its step scatters from glass to glass by 0.6 to 1.2 V, depending on the layer, so only the mean of many is a prediction. A state's shares are as the DFT code divides it among the atoms, and another division would give other shares.", "zero_of_the_shifts": "The blank only adds HfO₂ to HfO₂, which should shift nothing, yet its vacuum step lies 0.26 ± 0.05 V from that of the stack with no layer, for an unknown cause. So the zero of these shifts is unsure by about that much, and those from the blank were mostly more negative than the measured ones.", "threshold_shift_of_all_cells_V": {"mean": -0.339, "standard_error": 0.061, "cells": 121, "mean_from_the_stack_with_no_layer": -0.083}, "r2SCAN": {"vacuum_step_hafnia_less_silica_eV": -1.384, "slab_gap_eV": 1.379, "highest_filled_state_shares": {"Si": 0.02, "O": 0.96, "Hf": 0.0, "In": 0.02, "Ce": 0.0}, "lowest_empty_state_shares": {"Si": 0.0, "O": 0.04, "Hf": 0.0, "In": 0.0, "Ce": 0.96}, "threshold_shift_V": -0.528, "largest_force_left_eV_per_angstrom": 0.513, "dopants": {"Ce": {"effective_coordination_number": 5.29, "oxygen_bond_angstrom": 2.251, "share_of_its_oxygens_on_Si": 0.52, "share_of_its_oxygens_on_Hf": 0.43}, "In": {"effective_coordination_number": 4.22, "oxygen_bond_angstrom": 2.087, "share_of_its_oxygens_on_Si": 0.62, "share_of_its_oxygens_on_Hf": 0.31}}, "Si_O_Si_bridges": 40, "oxygens_on_one_Si": 16, "O_O_bonds": 0}, "structure_from_the_learned_potentials": {"cell_angstrom": [10.5, 10.5, 29.0], "elements": "Si Si O O O O Si Si O Si Si Si O O Si O O O O O Si Si Si O Si Si O O Si Si O Si O O O O O Si Si O O O O O O O O O O O Si O Si O O O Si O O O Si O O O O O O O O Si Si O O O O O O O O Hf Hf O Hf Hf O O Hf O O Hf Hf O O O Hf O O O O O O O Hf O O Hf Hf Hf Hf O O Hf Hf O O O Hf Hf O O O O O O Hf O O Hf Hf O O O O Hf O O Hf O O O Hf O Hf O In O O O O In O O Ce O In O O O O O O In Ce Ce O Ce", "tags": "0101000101110111110101010110000011101111000110111011010110100001100110101222221122222221122112121212111111122221122122211121221212122111112211111111111111111111111111", "positions_angstrom": [[0.085, 1.847, 6.218], [0.96, 7.971, 9.148], [5.733, 1.923, 8.88], [1.34, 2.987, 11.429], [9.48, 2.924, 5.586], [9.494, 8.159, 6.158], [8.336, 3.964, 6.213], [1.223, 5.668, 13.455], [6.788, 7.422, 5.928], [4.163, 4.92, 12.705], [6.814, 2.129, 10.092], [2.933, 2.611, 11.118], [6.843, 3.628, 5.639], [3.549, 8.324, 12.013], [4.781, 7.597, 11.284], [5.067, 4.738, 14.032], [6.19, 8.142, 11.838], [0.006, 10.333, 11.941], [8.656, 5.58, 6.109], [7.517, 0.21, 13.638], [0.212, 9.227, 6.509], [0.164, 4.061, 11.142], [4.4, 2.756, 8.485], [7.457, 5.315, 12.845], [8.275, 7.118, 6.59], [8.87, 7.059, 9.576], [0.953, 8.468, 10.733], [4.267, 8.167, 5.146], [3.259, 9.254, 5.897], [3.869, 7.798, 8.265], [1.657, 8.867, 5.785], [5.261, 3.991, 5.9], [3.038, 4.19, 18.15], [8.316, 5.846, 10.48], [0.53, 5.439, 11.93], [4.216, 2.88, 5.275], [3.048, 1.031, 11.116], [3.991, 0.443, 14.773], [6.42, 1.259, 12.992], [3.462, 3.235, 9.696], [1.594, 2.156, 5.669], [10.28, 0.24, 6.022], [2.362, 7.375, 8.693], [4.717, 7.851, 9.642], [2.783, 5.546, 13.191], [8.092, 7.309, 8.21], [8.351, 1.773, 9.578], [4.736, 5.952, 11.579], [6.868, 3.67, 10.639], [3.715, 9.208, 7.467], [7.88, 4.625, 11.483], [8.915, 8.506, 10.333], [5.203, 6.975, 5.825], [5.306, 7.931, 17.979], [8.313, 3.641, 7.794], [7.985, 0.78, 18.389], [9.983, 8.834, 11.532], [0.012, 2.103, 7.819], [10.406, 6.742, 9.129], [4.516, 6.73, 7.265], [3.172, 1.799, 5.946], [5.078, 5.465, 5.2], [3.427, 1.845, 7.557], [0.954, 7.029, 14.234], [10.184, 3.826, 9.606], [3.462, 0.288, 5.389], [4.916, 3.97, 7.512], [3.498, 1.574, 15.865], [6.49, 1.165, 11.357], [9.313, 2.744, 8.687], [10.408, 4.417, 15.807], [0.502, 9.185, 8.127], [0.207, 5.713, 16.793], [4.23, 4.315, 22.041], [1.753, 2.559, 23.799], [4.562, 6.064, 23.852], [9.812, 2.557, 23.853], [1.753, 6.062, 23.799], [5.554, 2.676, 19.485], [9.388, 6.186, 18.448], [3.119, 9.561, 22.326], [7.002, 9.563, 23.797], [5.707, 7.81, 23.427], [0.456, 4.307, 23.428], [4.23, 0.812, 22.042], [1.702, 7.812, 21.84], [0.455, 7.808, 23.427], [8.873, 4.613, 15.326], [8.414, 2.123, 16.3], [0.458, 0.808, 23.428], [8.37, 9.56, 22.325], [0.018, 0.733, 18.078], [2.782, 7.896, 18.295], [9.482, 0.809, 22.041], [4.536, 2.635, 17.622], [6.952, 7.808, 21.84], [6.778, 6.903, 15.025], [1.753, 9.56, 23.799], [8.082, 9.486, 20.174], [7.004, 6.063, 23.8], [0.333, 2.766, 19.533], [2.85, 9.598, 20.213], [6.799, 4.372, 19.598], [5.59, 6.083, 19.832], [8.04, 2.598, 20.133], [1.419, 7.847, 19.746], [1.753, 4.206, 19.744], [3.118, 6.064, 22.326], [5.705, 0.81, 23.428], [4.561, 9.561, 23.852], [7.0, 2.56, 23.797], [4.05, 9.607, 18.569], [9.296, 9.505, 18.46], [9.813, 6.058, 23.85], [1.702, 4.311, 21.842], [0.338, 9.6, 19.957], [8.369, 2.558, 22.327], [8.369, 6.059, 22.325], [4.559, 2.564, 23.854], [5.364, 0.661, 18.0], [2.77, 2.511, 20.281], [1.478, 9.399, 16.286], [9.48, 4.306, 22.042], [0.408, 5.902, 19.714], [3.119, 2.563, 22.325], [6.952, 0.81, 21.841], [0.083, 7.892, 18.13], [5.704, 4.312, 23.429], [9.247, 2.46, 18.178], [6.949, 4.312, 21.843], [8.124, 6.062, 20.181], [1.702, 0.813, 21.841], [9.48, 7.81, 22.038], [6.686, 7.826, 19.715], [3.536, 6.508, 16.318], [2.909, 6.029, 20.125], [6.58, 0.905, 19.777], [5.552, 4.604, 17.78], [4.231, 7.813, 22.039], [9.812, 9.558, 23.852], [1.428, 0.895, 19.728], [8.384, 4.379, 18.202], [4.096, 6.03, 18.35], [5.519, 9.571, 19.975], [7.518, 7.405, 13.154], [0.233, 3.134, 16.759], [9.217, 3.639, 11.864], [4.977, 1.018, 13.622], [3.88, 3.406, 12.165], [1.535, 7.348, 16.201], [2.748, 0.77, 18.208], [0.062, 1.408, 14.426], [9.335, 1.468, 12.989], [8.065, 7.728, 18.25], [5.122, 7.702, 15.793], [7.155, 2.644, 13.432], [4.827, 9.768, 15.592], [5.853, 2.56, 16.161], [0.794, 4.412, 14.438], [2.613, 10.484, 14.073], [8.643, 9.701, 16.502], [2.324, 9.912, 12.086], [7.167, 0.544, 16.166], [6.82, 4.318, 15.063], [9.392, 8.107, 12.813], [1.316, 0.852, 16.16]]}, "structure_after_r2SCAN": {"cell_angstrom": [10.5, 10.5, 29.0], "elements": "Si Si O O O O Si Si O Si Si Si O O Si O O O O O Si Si Si O Si Si O O Si Si O Si O O O O O Si Si O O O O O O O O O O O Si O Si O O O Si O O O Si O O O O O O O O Si Si O O O O O O O O Hf Hf O Hf Hf O O Hf O O Hf Hf O O O Hf O O O O O O O Hf O O Hf Hf Hf Hf O O Hf Hf O O O Hf Hf O O O O O O Hf O O Hf Hf O O O O Hf O O Hf O O O Hf O Hf O In O O O O In O O Ce O In O O O O O O In Ce Ce O Ce", "tags": "0101000101110111110101010110000011101111000110111011010110100001100110101222221122222221122112121212111111122221122122211121221212122111112211111111111111111111111111", "positions_angstrom": [[0.085, 1.847, 6.218], [0.961, 8.015, 9.174], [5.733, 1.923, 8.88], [1.376, 3.013, 11.373], [9.48, 2.924, 5.586], [9.494, 8.159, 6.158], [8.336, 3.964, 6.213], [1.243, 5.631, 13.289], [6.788, 7.422, 5.928], [4.169, 4.866, 12.593], [6.85, 2.07, 10.038], [2.931, 2.59, 11.073], [6.843, 3.628, 5.639], [3.495, 8.196, 11.852], [4.8, 7.51, 11.225], [5.001, 4.77, 13.992], [6.131, 8.075, 11.936], [-0.448, 10.54, 11.942], [8.656, 5.58, 6.109], [7.476, 0.083, 13.529], [0.212, 9.227, 6.509], [0.152, 4.012, 11.106], [4.4, 2.756, 8.485], [7.434, 5.22, 12.813], [8.275, 7.118, 6.59], [8.845, 7.074, 9.595], [0.848, 8.691, 10.723], [4.267, 8.167, 5.146], [3.259, 9.254, 5.897], [3.869, 7.798, 8.265], [1.657, 8.867, 5.785], [5.261, 3.991, 5.9], [2.929, 3.819, 17.847], [8.285, 5.837, 10.478], [0.478, 5.428, 11.829], [4.216, 2.88, 5.275], [3.019, 1.008, 11.003], [3.97, 0.101, 14.512], [6.378, 1.07, 12.816], [3.478, 3.264, 9.689], [1.594, 2.156, 5.669], [10.28, 0.24, 6.022], [2.362, 7.375, 8.693], [4.78, 7.835, 9.602], [2.793, 5.571, 12.955], [8.092, 7.309, 8.21], [8.364, 1.725, 9.511], [4.809, 5.858, 11.47], [6.888, 3.597, 10.618], [3.715, 9.208, 7.467], [7.89, 4.57, 11.437], [8.794, 8.527, 10.326], [5.203, 6.975, 5.825], [5.141, 7.599, 17.647], [8.313, 3.641, 7.794], [7.876, 0.494, 17.982], [9.796, 9.007, 11.531], [0.012, 2.103, 7.819], [10.408, 6.793, 9.225], [4.516, 6.73, 7.265], [3.172, 1.799, 5.946], [5.078, 5.465, 5.2], [3.427, 1.845, 7.557], [0.909, 6.973, 14.07], [10.156, 3.84, 9.583], [3.462, 0.288, 5.389], [4.916, 3.97, 7.512], [3.578, 1.267, 15.606], [6.484, 1.021, 11.21], [9.313, 2.744, 8.687], [10.411, 4.113, 15.489], [0.502, 9.185, 8.127], [-0.126, 5.477, 16.39], [4.01, 3.969, 21.696], [1.533, 2.214, 23.454], [4.342, 5.719, 23.508], [9.592, 2.212, 23.508], [1.533, 5.716, 23.454], [5.393, 2.323, 19.156], [9.196, 5.845, 18.099], [2.899, 9.216, 21.981], [6.782, 9.217, 23.452], [5.487, 7.465, 23.082], [0.235, 3.961, 23.083], [4.009, 0.467, 21.697], [1.482, 7.466, 21.495], [0.234, 7.462, 23.082], [8.964, 3.862, 14.799], [8.825, 1.388, 15.689], [0.238, 0.462, 23.084], [8.15, 9.215, 21.98], [-0.073, 0.366, 17.742], [2.638, 7.483, 18.045], [9.262, 0.463, 21.696], [4.47, 2.28, 17.297], [6.732, 7.462, 21.495], [6.814, 6.666, 14.985], [1.533, 9.214, 23.454], [7.846, 9.23, 19.817], [6.784, 5.717, 23.455], [0.134, 2.399, 19.203], [2.634, 9.275, 19.836], [6.654, 4.011, 19.243], [5.407, 5.727, 19.501], [7.871, 2.268, 19.763], [1.227, 7.493, 19.431], [1.574, 3.846, 19.396], [2.898, 5.718, 21.981], [5.484, 0.465, 23.083], [4.341, 9.215, 23.508], [6.78, 2.214, 23.452], [3.855, 9.278, 18.194], [9.135, 9.184, 18.157], [9.592, 5.713, 23.506], [1.482, 3.965, 21.498], [0.128, 9.236, 19.653], [8.149, 2.212, 21.982], [8.149, 5.713, 21.98], [4.339, 2.218, 23.509], [5.262, 0.277, 17.66], [2.561, 2.177, 19.96], [1.759, 9.165, 16.217], [9.26, 3.961, 21.697], [0.227, 5.548, 19.327], [2.899, 2.217, 21.98], [6.732, 0.464, 21.496], [-0.065, 7.573, 17.767], [5.484, 3.966, 23.084], [9.19, 2.118, 17.77], [6.729, 3.966, 21.498], [7.941, 5.647, 19.823], [1.482, 0.467, 21.496], [9.26, 7.464, 21.694], [6.453, 7.492, 19.379], [3.362, 6.161, 16.041], [2.708, 5.65, 19.805], [6.454, 0.535, 19.41], [5.436, 4.295, 17.411], [4.011, 7.467, 21.694], [9.592, 9.212, 23.507], [1.285, 0.54, 19.396], [8.214, 4.013, 17.73], [3.919, 5.664, 18.042], [5.294, 9.229, 19.637], [7.564, 7.306, 13.125], [0.269, 2.933, 16.562], [9.214, 3.587, 11.84], [4.923, 0.708, 13.363], [3.906, 3.321, 12.155], [1.387, 7.128, 16.036], [2.685, 0.572, 17.934], [0.607, 1.504, 14.076], [9.252, 1.675, 13.423], [7.915, 7.402, 18.011], [4.957, 7.284, 15.448], [6.945, 2.516, 13.321], [4.79, 9.383, 15.265], [6.071, 2.236, 16.042], [0.941, 4.334, 14.264], [2.557, 10.183, 13.879], [8.475, 9.203, 16.204], [2.333, 9.828, 11.866], [7.045, 0.081, 15.836], [6.768, 4.151, 14.939], [9.384, 8.097, 12.778], [1.318, 0.59, 15.871]]}, "run_times": ["melt and quench of 2 cells with the learned potential PET-MAD, 64 runs (166 atoms): 2,064 to 6,425 s each on 4 vCPUs (AMD EPYC, Intel Xeon).", "r²SCAN relaxation, 127 runs (166 atoms): 439 to 4,465 s each on 16 vCPUs (AMD EPYC, Intel Xeon).", "HSE06 single point, 4 runs (166 atoms): 802 to 1,595 s each on 16 vCPUs (AMD EPYC, Intel Xeon).", "r²SCAN relaxation, with no result as it passed its time limit: 21,604 s on 16 vCPUs (AMD EPYC)."]}